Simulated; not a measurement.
{"formula": "Ag4CuCl8", "space_group": "C2/m", "property": "altermagnetism and spin splitting", "method": {"name": "r²SCAN+U+rVV10 (U = 3 eV on Cu)", "program": "dft", "known_error": "Its classing of a given order agreed with a second analysis for all 137 antiferromagnets in our tests, so it is as sure as the calculated order and structure."}, "notes": ["These values belong to the calculated collinear order, which may well not be the real one, and another order would have others.", "The remaining notes are on the crystal's structure and ground state.", "r²SCAN+U+rVV10 can choose the wrong magnetic order, or give one to a crystal that really has none."], "caution": "The crystal's structure or ground state is in some doubt; see the notes after the results.", "values": {"is_altermagnet": false, "largest_spin_moment_within_a_sphere_μB": 0.49}, "structure": {"cell": {"a": 13.711, "b": 7.205, "c": 7.111, "beta": 123.72}, "sites": [["Ag", "2a", 0, 0, 0], ["Ag", "2b", 0, 0.5, 0], ["Ag", "4e", 0.25, 0.25, 0], ["Cu", "2c", 0, 0, 0.5], ["Cl", "4i", 0.2521, 0, 0.241], ["Cl", "4i", 0.2745, 0, 0.7737], ["Cl", "8j", -0.0077, 0.2285, 0.7145]], "relaxed_in": "r²SCAN+U+rVV10 (U = 3 eV on Cu)", "starting_structure": "a calculated one from the Alexandria database"}, "ground_state": {"method": "r²SCAN+U+rVV10", "program": "dft", "energy_above_hull_meV_per_atom": 48, "magnetic_order": "antiferromagnetic", "kind_of_order_is_decided_in_this_method": false}, "notes_on_the_results": {"notes": ["In the calculated order, spins are parallel out to 3.60 Å, and opposed in half of the Ag3–Cu pairs at 3.76 Å. An element's sites are numbered as they come in the structure. The real crystal's pattern can be another.", "It isn't an altermagnet, since a translation takes one spin's atoms to the other's, which makes the two spins' bands the same at every k-point. None of the orders that were searched is one.", "The remaining notes are on the crystal's structure and ground state.", "The crystal's relaxation moved far from the starting structure.", "The magnetic order is undecided, since the lowest states are too close to rank with confidence.", "In its magnetic order, a distortion shifts atoms by up to 0.07 Å, which is averaged out in the structure that is given.", "The crystal comes out as a metal with its U, which suits insulators: a U favours moments, and an order of charges or orbitals that would open a gap can be missed."]}}